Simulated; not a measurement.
{"formula": "Cu2S", "space_group": "Pn-3m", "property": "band gap", "method": {"name": "HSE06, without phonons or spin–orbit coupling, but for the values that name the coupling", "program": "dft", "known_error": "In our tests on 80 compounds of Cu or Ag, HSE06 missed the measured gap by 0.35 eV on average, and was usually too narrow."}, "caution": "The crystal's structure or ground state is in some doubt; see the notes after the results.", "values": {"band_gap_eV": 2.65, "gap_type": "direct", "valence_top_at": "Γ", "conduction_bottom_at": "Γ", "least_direct_gap_eV": 2.65, "band_gap_with_spin_orbit_eV": 2.57}, "measured": ["Measured on Cu2S (chalcocite, orthorhombic): band gap 1.2 eV (direct).", "Measured on Cu2S (P21/c): band gap 1.2 eV (p-type).", "Measured on Cu2S (γ (chalcocite), P21/c): smallest direct gap 1.7 eV (film, 300 K, transmission and reflection).", "Measured on Cu2S (monoclinic low chalcocite, P21/c): smallest direct gap 1.28 eV (nanostructure, film, UV-visible reflectance)."], "structure": {"origin_choice": 2, "cell": {"a": 4.907}, "sites": [["Cu", "4b", 0, 0, 0], ["S", "2a", 0.25, 0.25, 0.25]], "relaxed_in": "r²SCAN", "starting_structure": "a calculated one from the Open Quantum Materials Database"}, "ground_state": {"method": "r²SCAN", "program": "dft", "energy_above_hull_meV_per_atom": 101, "band_gap_eV": 1.66, "magnetic_order": "none"}, "notes_on_the_results": {"notes": ["The gap with spin–orbit coupling is HSE06's, less the 0.08 eV that the coupling takes from the gap in r²SCAN on this structure.", "The remaining notes are on the crystal's structure and ground state.", "Another structure of this formula, one from the Materials Project in space group P2_1/c, lies 82 meV per atom below the crystal.", "Another structure of this formula, one from the Materials Project in space group P4_32_12, lies 76 meV per atom below the crystal."]}, "run_times": {"this_property": ["HSE06 single point with band energies (6 atoms, 5×5×5 k-mesh, bands at 2 k-points): 13 s on 16 vCPUs (Intel Xeon).", "r²SCAN+SOC single point with band energies (6 atoms, 5×5×5 k-mesh, with a search for the band edges over many further k-points): 4 s on 16 vCPUs (Intel Xeon).", "Together these used 4.5 vCPU-minutes.", "Of these, the runs added for a study of the band edges with spin–orbit coupling (methods run: r²SCAN+SOC) used 64 vCPU-seconds.", "A calculation may also rest on runs that weren't added for it."]}}